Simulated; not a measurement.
{"formula": "CoZnGa", "space_group": "Pmmm", "property": "magnetic ground state among collinear orders", "method": {"name": "r²SCAN", "program": "dft", "known_error": "On metals of V to Ni other than oxides and halides in our tests, it told rightly whether a magnet has a net moment or is an antiferromagnet in 82 of 96, made strong magnets' net moments 14% too large on average, and gave moments to 13 of 22 that have no magnetic order. Its competing phases and elements may have used one too. Put on one zero, their energies agreed within 0.13 meV per atom in nine of ten, but about one magnetic run in fifty ended in another state."}, "notes": ["The moments are spins alone, and a site's is that within a sphere whose radius is about 0.4 of its atom's shortest bond.", "Plain r²SCAN's moments in the antiferromagnetic metals that we tested were about right where the measured ones are large, but 1 to 2 μB too high where those are about 2 μB or less. Plain r²SCAN also gives moments, small or large, to many metals that have no magnetic order."], "caution": "Some of these results are doubtful; see the notes after them.", "structure": {"cell": {"a": 2.63, "b": 3.994, "c": 4.197}, "sites": [["Co", "1a", 0, 0, 0], ["Zn", "1d", 0.5, 0, 0.5], ["Ga", "1f", 0.5, 0.5, 0]], "relaxed_in": "r²SCAN", "starting_structure": "a calculated one from the Alexandria database"}, "values": {"magnetic_order": "antiferromagnetic", "kind_of_order_is_decided_in_this_method": true, "net_moment_μB_per_formula_unit": 0.0, "site_moments_μB": {"Co": [1.05, -1.05]}, "list_of_orders": [{"order": "the ground state's order (spins opposed in all of the Co–Co pairs at 2.61 Å, all at 4.00 Å and all at 4.16 Å)", "energy_meV_per_magnetic_atom": -32}, {"order": "spins opposed in all of the Co–Co pairs at 2.61 Å, all at 4.00 Å and none at 4.16 Å (0.4 μB on Co)", "energy_meV_per_magnetic_atom": -0.9}, {"order": "no moments", "energy_meV_per_magnetic_atom": 0}, {"order": "spins opposed in none of the Co–Co pairs at 2.61 Å, all at 4.00 Å and all at 4.16 Å (0.7 μB on Co)", "energy_meV_per_magnetic_atom": 4.8}]}, "ground_state": {"method": "r²SCAN", "program": "dft", "energy_above_hull_meV_per_atom": 0}, "notes_on_the_results": {"notes": ["By their coarse meshes of k-points, the list's energies can be several meV off.", "Spins are opposed in all of the Co–Co pairs at 2.63 Å. The spins form alternating (111) layers, 1.9 Å apart.", "This is the lowest state found from 11 collinear starts. The list's distances and energies, per Co, are from rougher runs with fewer k-points, on the structure relaxed from parallel spins. With the two compared states relaxed and with the full k-points, this state lies 36 meV per Co below the state without moments. The list leaves out further states, from +13.6 up."]}}